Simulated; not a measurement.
{"formula": "SiH2SeS", "space_group": "P1", "property": "refractive index and optical absorption", "method": {"name": "r²SCAN+rVV10 by independent particles, moved to HSE06's gap, without excitons, local fields, phonons or spin–orbit coupling", "program": "dft", "known_error": "In our tests on 54 crystals with direct gaps over 1.2 eV, it missed the refractive index measured below the gap by 3% on average, while Abbe numbers were about a quarter too high, and absorption near the edge was often only half the measured."}, "notes": ["Local fields would lower the index and the absorption most for light polarised perpendicular to its layers. In our tests on four layered semiconductors, that index less the one within the layers was 0.2 to 0.6 too high, so a large birefringence may be half the real one, and a small one many times too small or of the wrong sign.", "The onsets share the error of HSE06's gap. In our tests on 150 semiconductors to which it gave 1 to 4 eV, HSE06 missed the measured gap by 0.3 eV on average, and was up to about 1 eV too narrow in ionic ones.", "Coordinates of k are in the reciprocal axes of the conventional cell."], "caution": "The crystal's structure or ground state is in some doubt; see the notes after the results.", "structure": {"cell": {"a": 3.413, "b": 3.513, "c": 7.951, "alpha": 102.58, "beta": 102.25, "gamma": 90.76}, "sites": [["Si", "1a", 0, 0, 0], ["H", "1a", 0.6777, 0.2089, 0.5333], ["H", "1a", 0.8066, 0.325, 0.4954], ["Se", "1a", 0.0987, 0.5962, 0.1927], ["S", "1a", 0.4118, 0.9107, 0.8238]], "relaxed_in": "r²SCAN+rVV10", "starting_structure": "a calculated one from the Alexandria database"}, "values": {"refractive_index_at_long_wavelengths": 2.12, "electronic_permittivity": 4.49, "refractive_index_at_589_nm": 2.2, "refractive_index_at_589_nm_by_polarisation": {"at 29° from c": 2.13, "at 13° from a": 2.17, "at 5° from b": 2.29}, "birefringence_at_long_wavelengths": 0.124, "birefringence_at_589_nm": 0.161, "abbe_number": null, "onset_of_direct_absorption_at_1_per_μm_eV": 3.46, "onset_above_band_gap_eV": 1.85, "onset_of_direct_absorption_at_10_per_μm_eV": 4.87, "direct_absorption_at_589_nm_per_μm": 0, "efficiency_of_an_ideal_solar_cell_0.5_μm_thick_by_direct_absorption_percent": 1.4}, "ground_state": {"method": "r²SCAN+rVV10", "program": "dft", "energy_above_hull_meV_per_atom": 57, "magnetic_order": "none"}, "notes_on_the_results": {"notes": ["Every transition is moved up by 0.60 eV, which makes the least direct gap 2.11 eV, as in HSE06. The band gap in HSE06 is 1.61 eV, and without phonons nothing is absorbed between the two.", "The transition across r²SCAN+rVV10's least direct gap, at the zone-boundary point k = (0, 0.5, 0), is forbidden or nearly so: its Kane energy 2|p|²/m is under 0.01 eV. The first transition at that point whose mean Kane energy is 1 eV or more lies 2.91 eV higher.", "Direct absorption that is under 1 per μm, but can still matter in a thick piece, begins at the least direct gap of 2.11 eV.", "Some polarisation reaches 1 per μm at 3.28 eV, and at 4.51 eV all of them do, a spread of 1.23 eV. The first polarisation lies along b and the last at 25° from a, 89° apart.", "Up to 9 eV, the mean ε₂, smoothed by 0.1 eV, has peaks of 0.47 at 3.8 eV, 8.6 at 6.0 eV, 8.6 at 6.5 eV and 8.5 at 8.3 eV.", "The mean index rises by 0.0581 from 656 to 486 nm, for an Abbe number of 20.6, which doesn't count, since the crystal absorbs at or near those wavelengths.", "Sunlight (AM1.5G) offers 25.0 mA/cm² above the band gap of 1.61 eV, of which a film 500 nm thick on a mirror, with no reflection at its front, absorbs 1.2 by direct transitions. With only the radiative loss of a perfect absorber with that gap, a film's efficiency would be 1.4%. With so indirect a gap a real film also absorbs with a phonon's help, as silicon does, and could be far more efficient.", "The remaining notes are on the crystal's structure and ground state.", "At its size, the gap in r²SCAN+rVV10 is typically 20 to 40% too narrow, by our tests, and can be under half the real one."]}, "run_times": {"this_property": ["HSE06 single point with band energies (5 atoms, 192 k-points, bands at 4 k-points): 18 s on 16 vCPUs (Intel Xeon).", "r²SCAN+rVV10 single point with independent-particle optics (5 atoms, 192 k-points, 96-point k-mesh for the optics, 33 bands, k·p interpolation between the k-points): 50 s on 4 vCPUs (Intel Xeon).", "r²SCAN+rVV10 single point with independent-particle optics (5 atoms, 192 k-points, 1 k-point for the optics, 9 empty bands): 32 s on 4 vCPUs (Intel Xeon).", "Together these used 10 vCPU-minutes."]}}